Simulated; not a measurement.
{"formula": "Mg4GeSi", "space_group": "R-3m", "property": "band gap", "method": {"name": "HSE06, without phonons or spin–orbit coupling, but for the values that name the coupling", "program": "dft"}, "notes": ["In our tests on 16 gaps under 4 eV, HSE06 with the coupling was 0.2 eV narrower than measured on average, and it can be 1 eV narrower in an ionic crystal.", "Coordinates of k are in the reciprocal axes of the conventional cell."], "values": {"band_gap_eV": 0.53, "gap_type": "indirect", "valence_top_at": "Γ", "conduction_bottom_at": "zone-boundary point k = (0, 0.5, 1)", "least_direct_gap_eV": 1.32, "least_direct_gap_at": "zone-boundary point k = (0, 0.5, 1)", "band_gap_with_spin_orbit_eV": 0.48}, "structure": {"cell": {"a": 4.492, "c": 21.999}, "sites": [["Mg", "6c", 0, 0, 0.1253], ["Mg", "6c", 0, 0, 0.3752], ["Ge", "3a", 0, 0, 0], ["Si", "3b", 0, 0, 0.5]], "relaxed_in": "r²SCAN", "starting_structure": "a calculated one from the Materials Project"}, "ground_state": {"method": "r²SCAN", "program": "dft", "energy_above_hull_meV_per_atom": 0, "band_gap_eV": 0.43, "magnetic_order": "none"}, "notes_on_the_results": {"notes": ["The gap with spin–orbit coupling is HSE06's, less the 0.05 eV that the coupling takes from the gap in r²SCAN on this structure."], "on_the_method": {"known_error": "In our tests on 27 semiconductors to which it gave under 1 eV, HSE06 missed the measured gap by 0.2 eV on average."}}, "run_times": {"this_property": ["HSE06 single point with band energies (6 atoms, 108 k-points, bands at 3 k-points): 9 s on 16 vCPUs (AMD EPYC).", "r²SCAN+SOC single point with band energies (6 atoms, 108 k-points, with a search for the band edges over many further k-points): 6 s on 16 vCPUs (AMD EPYC).", "Together these used 4.0 vCPU-minutes.", "Of these, the runs added for a study of the band edges with spin–orbit coupling (methods run: r²SCAN+SOC) used 96 vCPU-seconds.", "A calculation may also rest on runs that weren't added for it."]}}